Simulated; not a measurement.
{"title": "Selective deposition: the packing of a layer of Hthd [2,2,6,6-tetramethyl-3,5-heptanedione (enol)] on bare TiN(100)", "series": [{"series": "Selective deposition: a layer of Hthd [2,2,6,6-tetramethyl-3,5-heptanedione (enol)] on each surface", "what_changes": "the surface"}, {"series": "Selective deposition: a layer of each inhibitor on bare TiN(100)", "what_changes": "the inhibitor"}], "layer": "a layer of C₁₁H₁₉O₂ from Hthd, held by O–Ti bonds", "equation": "Hthd → C₁₁H₁₉O₂* + ½ H₂", "notation": "A star marks what is bound to the surface.", "method": {"slab": "The slab was cut from the bulk crystal, with 4 atomic layers. The lowest 2 are held at the bulk's places. Its pattern was then repeated in a wider cell. For this record DFT relaxed all but the 80 held atoms of the slab's 160 (Ti₈₀N₈₀), in a periodic cell of 13.36 by 13.36 Å at 90° (1.78 nm²) that is 27.5 Å high.", "dft": "Plane-wave PAW DFT, with a cutoff of 540 eV (around which the plane waves fade out), a 2×2 mesh of k-points shifted from Γ by 0.5 and 0.5 of a step, Gaussian smearing of 0.2 eV and a dipole correction. Each gas is one molecule in a box, at the same cutoff. Structures were converged on r²SCAN+rVV10's own forces, nearly always to 0.04 eV/Å, and to 0.1 unless a doubt says otherwise, by our optimiser, in which a learned potential only chooses the next point. Each energy is then a single point with a search for lower electronic states, magnetic ones included. The values in optB88-vdW, rev-vdW-DF2 and RPBE are such single points on r²SCAN+rVV10's structures, and not those methods' own minima or saddles. RPBE has no dispersion term, so can put a state that dispersion binds, as it does a large adsorbed molecule, far too high.", "form": "Its form is the product of a first reaction on the clean face: scission of its O–H bond at the face's N. Our rule on r²SCAN+rVV10's rates picked it as the likeliest to last, of the forms that were calculated. The hydrogen that it leaves on the face is taken to go as H₂, with no barrier calculated. The fragment may well go on to lose more, which this layer leaves out.", "search": "Molecules were added one at a time, from 405 starts in all, which the potential PET-MAD (PET-MAD-S 1.6, learned from r²SCAN without spin), with D3(BJ) added, relaxed and ranked. The molecules could change their sites, and evenly spaced starts were tried too. The best were also annealed from 450 K with a second learned potential. At each listed coverage DFT took a few steps from the best few of each search, and relaxed the lowest. A lower packing may exist."}, "known_errors": ["This method's transition states missed our check against measurements: r²SCAN+rVV10 put 18 of 19, mostly of small molecules on silicon and metals, lower against the gas than experiments do, and was off by 0.38 eV on average (76% of their mean size, or 3.7 decades in a rate at 250 °C), and rev-vdW-DF2 by 0.30 eV (59%). A second check judged r²SCAN+rVV10's mean errors by pass marks that we fixed beforehand. Its measurements are mostly of small molecules, and its desorptions mostly of weakly bound ones, near 200 K. The 55 free-energy barriers to desorption from metals were 22% off, mostly too high, which passes, but is no better than guessing one value for all (rev-vdW-DF2 was 30% off, mostly too low, and misses). Without Au and Ag r²SCAN+rVV10's error is 32%, which would miss. The 31 on bare oxides and graphite were 18% off, which passes (rev-vdW-DF2 was 29% off, and misses). The 20 prefactors of desorption were 1.5 decades off, mostly too high, which only just passes, but is no better than guessing one value for all. The 16 free-energy barriers to a first reaction on metals were 26% off, mostly too low, which misses (rev-vdW-DF2 was 26% off, mostly too low, and misses). The 14 free-energy barriers to a layer's decomposition on metals were 51% off, mostly too high, which misses, and is no better than guessing one value for all (rev-vdW-DF2 was 50% off, and misses). The worst was four times too high, in a perfect layer that left its fragments no free site, and 3 more layers gave no value. The 10 chances that a precursor reacts at a collision were 4.2 decades off, too high in 8, which misses, and is no better than guessing one value for all (rev-vdW-DF2 was 4.0 decades off, too high in 8, and misses). About half of those references are our estimates from the dose that saturates a face, whereas the calculation is for its best site. The 12 chances that H₂ or CH₄ reacts at a collision with a metal were 1.6 decades off, too high in 12, which passes (rev-vdW-DF2 was 1.0 decades off, too high in 10, and passes). The 43 full layers' densities were 27% off, which misses. On metals the outcome was right for 42 of 43 molecules that react on heating, and 18 of 27 that leave whole, which misses. Another 5 of its slowest cases hadn't ended. No rate was checked for a precursor of Mo, Ru or Hf, on a native oxide, or for any precursor on a layer.", "Of 30 random early layers that were searched again, twice as hard and from another seed, 28 (nine on conductors) were compared in r²SCAN+rVV10, as the other two had since been given another form. The full layer's count changed in 10 (36%), by one molecule in seven and by two in three, so its density is rough. At the same coverage the mean energy of adding moved by 0.05 eV on average (4% of its mean size), either way. The first molecule's moved by over 0.1 eV in five, and by 0.69 eV (32%) at most.", "Every molecule takes one form, that of the first on the clean face, and counts only if it lies about as close to the face as that. Later reactions, such as further bonds to the face or cross-links, are left out, as are the barriers to adding each molecule. The cell holds a whole number of molecules, so the density comes in steps of 0.56 per nm². A real layer has disorder and gaps that so small a cell can't show.", "Energies are electronic ones, extrapolated to no smearing, with no zero-point, thermal or entropy terms and no spin–orbit coupling. They hold for this slab and coverage, and the slab's size wasn't varied for this case.", "These are calculated steps on ideal slabs, and no forecast of whether or where a film grows, even where the methods agree. A rule that we built on such steps called 22 of 50 published cases of selective deposition rightly (44%), where always saying “no selectivity” gets 25."], "coverages": {"about": "An energy of adding is the equation's, for each molecule that was added since the row before, and is negative where that is favourable. Heights are those of each molecule's top atom above the clean face's four highest heavy atoms. The hidden share and the widest opening (a circle's diameter) are of the molecules' van der Waals spheres, seen from straight above. The spacing is the mean distance to the nearest molecule's foot. Charges are Bader's, for each molecule's largest fragment. All but the energies are r²SCAN+rVV10's.", "in_order": [{"molecules": 0, "per_nm2": 0.0, "dipole_e_Å": -0.25, "work_function_eV": 2.81}, {"molecules": 1, "per_nm2": 0.6, "energy_of_adding_eV": {"r²SCAN+rVV10": -2.57, "rev-vdW-DF2": -2.17, "optB88-vdW": -2.51, "RPBE": -0.73}, "bonds_to_the_face": {"O–Ti": {"for_each_molecule": 2.0, "mean_Å": 1.96}}, "heights_Å": [6.1], "spacing_Å": 13.4, "hidden_share": 0.31, "widest_opening_Å": 7.9, "charge_e": -0.89, "dipole_e_Å": -0.19, "work_function_eV": 2.74}, {"molecules": 2, "per_nm2": 1.1, "bonds_to_the_face": {"O–Ti": {"for_each_molecule": 2.0, "mean_Å": 1.96}}, "heights_Å": [6.0, 6.0], "spacing_Å": 6.7, "hidden_share": 0.6, "widest_opening_Å": 4.3, "charge_e": -0.88, "dipole_e_Å": -0.07, "work_function_eV": 2.6}, {"molecules": 3, "per_nm2": 1.7, "is": "the full layer", "bonds_to_the_face": {"O–Ti": {"for_each_molecule": 2.0, "mean_Å": 1.97}}, "heights_Å": [5.8, 5.9, 6.1], "spacing_Å": 6.7, "hidden_share": 0.86, "widest_opening_Å": 2.7, "charge_e": -0.87, "dipole_e_Å": -0.02, "work_function_eV": 2.55}, {"molecules": 4, "per_nm2": 2.2, "is": "one more than the full layer", "bonds_to_the_face": {"O–Ti": {"for_each_molecule": 2.0, "mean_Å": 2.04}}, "heights_Å": [6.5, 6.5, 6.5, 6.5], "spacing_Å": 6.7, "hidden_share": 0.99, "widest_opening_Å": 0.5, "charge_e": -0.85, "dipole_e_Å": -0.08, "work_function_eV": 2.57}]}, "full_layer": {"criterion": "By our own criterion the layer is full once further molecules would each gain over 1.5 eV less than the first, on average. That is, roughly and within bounds of our own, how much more weakly a molecule could bind and still be taken up and stay at 200 °C.", "molecules": 3, "per_nm2": 1.7, "count_by_each_method_among_the_listed_coverages": {"r²SCAN+rVV10": 3, "rev-vdW-DF2": 3, "optB88-vdW": 3, "RPBE": 3}}, "values": [{"quantity": "the energy of adding the first molecule", "eV": {"r²SCAN+rVV10": -2.57, "rev-vdW-DF2": -2.17, "optB88-vdW": -2.51, "RPBE": -0.73}, "agreement": "The slab's 3 methods with dispersion agree on the sign, and span 0.40 eV, or 16% of r²SCAN+rVV10's value. RPBE, without dispersion, has the same sign as r²SCAN+rVV10."}, {"quantity": "the mean energy of adding a molecule, up to the full layer", "eV": {"r²SCAN+rVV10": -2.65, "rev-vdW-DF2": -2.23, "optB88-vdW": -2.7, "RPBE": -0.17}, "agreement": "The slab's 3 methods with dispersion agree on the sign, and span 0.47 eV, or 18% of r²SCAN+rVV10's value. RPBE, without dispersion, has the same sign as r²SCAN+rVV10."}], "notes": ["On a 3×3 mesh of k-points, r²SCAN+rVV10 moves the first molecule's energy by -0.04 eV (2%).", "On a 3×3 mesh of k-points, r²SCAN+rVV10 moves the full layer's mean energy by -0.04 eV (1%)."], "structure": {"about": "The full layer as r²SCAN+rVV10 relaxed it, in Å, without the hydrogens on carbon. The vacuum lies along +z.", "cell_in_the_plane": [[13.36, 0.0], [0.0, 13.36]], "molecules": ["C -3.95 2.04 15.69; C -2.76 2.82 16.27; C -2.74 2.65 17.79; C -2.88 4.30 15.90; C -1.54 2.21 15.59; O -1.40 2.54 14.37; C -0.68 1.33 16.24; C 0.19 0.45 15.59; O 0.06 0.13 14.37; C 1.40 -0.16 16.28; C 1.54 -1.64 15.90; C 1.38 -0.01 17.80; C 2.60 0.63 15.72", "C -1.66 10.33 17.84; C -2.24 9.99 16.47; C -2.49 11.28 15.69; C -3.56 9.23 16.67; C -1.35 9.06 15.64; O -1.35 9.27 14.39; C -0.68 8.01 16.27; C 0.01 6.96 15.64; O 0.01 6.76 14.39; C 0.90 6.03 16.47; C 2.22 6.79 16.67; C 1.15 4.74 15.68; C 0.31 5.69 17.84", "C 6.77 4.18 17.17; C 5.43 3.79 16.52; C 4.98 4.95 15.64; C 4.40 3.53 17.63; C 5.63 2.53 15.66; O 5.44 2.66 14.41; C 6.00 1.33 16.28; C 6.38 0.14 15.66; O 6.58 0.01 14.41; C 6.58 -1.12 16.52; C 7.04 -2.28 15.64; C 5.25 -1.52 17.16; C 7.61 -0.86 17.63"], "atoms_of_the_face_that_they_are_bonded_to": "Ti 0.00 0.01 12.41; Ti 12.03 9.34 12.42; Ti 6.67 0.01 12.42; Ti 0.00 6.69 12.42; Ti 12.02 2.66 12.41; Ti 5.35 2.67 12.42"}, "run_times": ["search for a layer's packing with the learned potential PET-MAD and D3(BJ), 5 runs (192 to 320 atoms): 460 to 1,997 s each on 32 vCPUs (AMD EPYC, Intel Xeon).", "r²SCAN+rVV10 relaxation, with the learned potential PET-MAD choosing the steps, 3 runs (160 to 224 atoms): 127 to 868 s each on 16 vCPUs (AMD EPYC, Intel Xeon).", "r²SCAN+rVV10 single point, with a search for lower electronic states, 6 runs (160 to 288 atoms): 1,222 to 6,039 s each on 16 vCPUs (AMD EPYC, Intel Xeon).", "anneals by molecular dynamics, and relaxations with a learned potential, and not DFT, 4 runs (192 to 288 atoms): 134 to 172 s each on one shared H100.", "r²SCAN+rVV10 start of a relaxation, with the learned potential PET-MAD choosing the steps, 20 runs (192 to 288 atoms): 283 to 2,102 s each on 16 vCPUs (AMD EPYC, Intel Xeon).", "a run of the DFT code that needed more memory (224 atoms): 2,223 s on 16 vCPUs (Intel Xeon).", "r²SCAN+rVV10 single point, with a search for lower electronic states, 4 runs (160 to 256 atoms): 829 to 1,349 s each on 32 vCPUs (AMD EPYC).", "r²SCAN+rVV10 relaxation of a molecule in the DFT code, with the learned potential PET-MAD choosing the steps (33 atoms): 61 s on 16 vCPUs (Intel Xeon).", "r²SCAN+rVV10 single point of a molecule in the DFT code, with a search for lower electronic states (33 atoms): 50 s on 16 vCPUs (AMD EPYC).", "r²SCAN+rVV10 relaxation of a molecule in the DFT code, with the learned potential PET-MAD choosing the steps (2 atoms): 11 s on 8 vCPUs (AMD EPYC).", "r²SCAN+rVV10 single point of a molecule in the DFT code, with a search for lower electronic states (2 atoms): 20 s on 8 vCPUs (AMD EPYC).", "search for a layer's weakest molecule with the learned potential PET-MAD and D3(BJ) (256 atoms): 108 s on 16 vCPUs (AMD EPYC).", "rev-vdW-DF2 single point, with a search for lower electronic states, 6 runs (160 to 288 atoms): 394 to 2,302 s each on 16 vCPUs (AMD EPYC, Intel Xeon).", "optB88-vdW single point, with a search for lower electronic states, 6 runs (160 to 288 atoms): 619 to 2,605 s each on 16 vCPUs (AMD EPYC, Intel Xeon).", "RPBE single point, with a search for lower electronic states, 6 runs (160 to 288 atoms): 390 to 1,646 s each on 16 vCPUs (AMD EPYC, Intel Xeon).", "rev-vdW-DF2 single point of a molecule in the DFT code, with a search for lower electronic states (33 atoms): 84 s on 16 vCPUs (Intel Xeon).", "optB88-vdW single point of a molecule in the DFT code, with a search for lower electronic states (33 atoms): 25 s on 16 vCPUs (AMD EPYC).", "RPBE single point of a molecule in the DFT code, with a search for lower electronic states (33 atoms): 21 s on 16 vCPUs (AMD EPYC).", "rev-vdW-DF2 single point of a molecule in the DFT code, with a search for lower electronic states (2 atoms): 18 s on 8 vCPUs (AMD EPYC).", "optB88-vdW single point of a molecule in the DFT code, with a search for lower electronic states (2 atoms): 16 s on 8 vCPUs (AMD EPYC).", "RPBE single point of a molecule in the DFT code, with a search for lower electronic states (2 atoms): 9 s on 8 vCPUs (AMD EPYC)."]}